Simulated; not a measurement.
{"formula": "LiZnNbO4", "space_group": "P4_322", "property": "the electronic and static permittivities, Born charges and optical vibrations at Γ", "method": {"name": "a repeat of the dielectric response, starting from the crystal as relaxed in r²SCAN", "program": "VASP 6.6.1", "run_in": "r²SCAN", "the_first_calculation_was_run_in": "r²SCAN", "as_run": ["VASP calculated the response to a field from finite fields, and the vibrations at Γ from displacements in r²SCAN, for the crystal as our DFT code relaxed it."], "by_quantity": ["birefringence: r²SCAN, of the electrons alone, at long wavelengths; in size", "refractive index: r²SCAN, of the electrons alone, at long wavelengths"], "the_first_calculation_in_general": "Perturbation theory gives the electronic permittivity and, except in most magnets, the Born charges. Where it can't take the ground state's functional, another stands in. Harmonic vibrations give the ions' part. Against measurements, r²SCAN's electronic permittivity was typically 5% off (HSE06's 2%), at worst 31% high or 66% low, and the top frequency 3%. Across 120 crystals, r²SCAN's static permittivity was typically 4% off below 20, and 21% above. Our DFT code gives the electrons' response and force constants. A repeat uses VASP. Our own scripts take slopes where runs give only forces or Berry phases, impose symmetry and sum rules, find the modes, and apply Gonze and Lee's formulas.", "caveats": ["VASP's response to a field is on a fixed k-mesh, and unlike our DFT code's has no test of its own error."]}, "notes": ["VASP calculated the response to a field from finite fields, and the vibrations at Γ from displacements in r²SCAN, for the crystal as our DFT code relaxed it.", "VASP's response to a field is on a fixed k-mesh, and unlike our DFT code's has no test of its own error. We set its finite fields up to 2.5 times as strong as those from which VASP warns of tunnelling."], "values": {"electronic_permittivity": 4.19, "static_permittivity": 15.9, "refractive_index": 2.047, "birefringence": 0.044, "lowest_optical_vibration_at_Γ_in_cm⁻¹": 90, "highest_vibration_at_Γ_without_the_longitudinal_shift_in_cm⁻¹": 811, "highest_vibration_at_Γ_with_the_longitudinal_shift_in_cm⁻¹": 836}, "structure": {"cell": {"a": 6.075, "c": 8.356}, "sites": [["Li", "4a", 0, 0.2153, 0], ["Zn", "4c", 0.2589, 0.2589, 0.625], ["Nb", "4b", 0.5, 0.2128, 0], ["O", "8d", 0.0163, 0.2631, 0.2529], ["O", "8d", 0.2657, 0.4816, 0.0159]], "relaxed_in": "r²SCAN", "starting_structure": "a measured one from the Crystallography Open Database"}, "notes_on_the_results": {"notes": ["Electronic permittivity ε∞, with the ions held: 4.13 in the plane of a and b and 4.31 along c, with a mean of 4.19. Well below the gap and above the vibrations, the mean gives a refractive index of 2.047, and the birefringence is 0.044, with the higher index for a field along c.", "Born charges in e, as means over directions: Li +1.06 (principal values +0.81, +0.89 and +1.48), Zn +2.44 (principal values +2.17, +2.43 and +2.72), Nb +5.59 (principal values +4.82, +5.47 and +6.48), O1 −2.14 (principal values −3.62, −1.55 and −1.26), O2 −2.40 (principal values −3.49, −2.46 and −1.25).", "Static permittivity, with the ions free and the cell held: 13.9 in the plane of a and b and 20.0 along c, with a mean of 15.9. Of the 11.7 that the ions add to the mean, 1.43 comes from the vibration at 196 cm⁻¹ (kinetic energy 65% O and 32% Zn), 1.28 from that at 233 cm⁻¹ (48% O, 24% Zn and 21% Nb) and 1.19 from that at 332 cm⁻¹ (60% O, 17% Zn and 13% Nb). The lowest vibration that adds 0.1 or more is at 90 cm⁻¹ (63% Nb, 18% O and 10% Li), and adds 0.23. The polar vibrations' mean frequency, weighted by what each adds and taken over inverse squares, is 221 cm⁻¹.", "Optical vibrations at Γ, without the longitudinal shift, run from 90 to 811 cm⁻¹, and number 81. The lowest one's kinetic energy is 61% Nb, 27% Zn and 10% O, and the highest one's 95% O. With the field that a long polar wave brings, the highest frequency in any direction is 836 cm⁻¹, and that vibration's kinetic energy is 86% O."]}, "run_times": {"this_calculation": ["VASP, r²SCAN finite-field permittivity and Born charges with their ground state (28 atoms, 48 k-points): 2.2 h on 16 vCPUs (AMD EPYC).", "VASP, r²SCAN forces in one displaced cell for Γ phonons, 24 runs (28 atoms, 36 k-points): 4.3 to 11 min each on 16 vCPUs, summing to 2.8 h.", "Together these used 81 vCPU-hours."]}}